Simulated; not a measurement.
{"formula": "Dy2O3", "space_group": "Ia-3", "property": "a dopant's or impurity's charge states, levels and formation energy", "of": {"defect": "interstitial Ni"}, "series": ["Guests between the atoms in Dy2O3 (Ia-3)", "Ni between the atoms in different crystals"], "results": {"r²SCAN": {"method": {"name": "r²SCAN supercell at one k-point, searched from several starting structures in PBEsol, corrected for its size, and set against HSE06's band edges, with the energies of the states that are stable or nearly so from a larger supercell of 160 atoms", "program": "VASP 6.6.1 for the supercells and the alignment of the band edges, and our DFT code for the host's permittivities, gap in HSE06 and competing phases, with our own scripts for the search, the relaxations and the size correction", "known_error": "As it's run here, against 10 measured levels of interstitials (all in Si or Ge), this method was 0.08 eV off on average, or 7% of the gap (18% at worst), where guessing mid-gap is 27% off. Any that it didn't find in the gap (2) count as at its edge. That passed our mark. The tests of the method as it's run here weren't blind: the calculation, and our rules for which values count, were refined after results on those cases had been seen, though nothing was fitted to them. Formation energies were checked only for 8 interstitial 3d metals in Si, and were 0.43 eV (16%) from measured ones on average, and mostly too low.", "formation_energies": "They are VASP's, all lowered by 0.10 eV, which is our DFT code's difference from it on single points at a charge of +2, each with its own elements. That is because VASP's PAW files here are lighter. For these runs in our DFT code, VASP's structures were stretched evenly by 0.67% in length, to its own lattice for this crystal."}, "values": {"host_band_gap_in_HSE06_eV": 5.45, "stable_charges": [4, 3, 2, 1, 0], "further_charges_may_be_stable": true, "transition_levels": [{"charges": "+4/+3", "above_valence_band_eV": 0.33, "below_conduction_band_eV": 5.12}, {"charges": "+3/+2", "above_valence_band_eV": 0.63, "below_conduction_band_eV": 4.82}, {"charges": "+2/+1", "above_valence_band_eV": 2.75, "below_conduction_band_eV": 2.7}, {"charges": "+1/0", "above_valence_band_eV": 3.35, "below_conduction_band_eV": 2.1}], "formation_energy_with_fermi_level_at_valence_band_top_eV": {"+4": -4.15, "+3": -3.82, "+2": -3.18, "+1": -0.43, "0": 2.92}, "formation_energy_with_fermi_level_in_mid_gap_eV": 2.27, "growth_for_these_energies": {"favours_the_defect": "most", "chemical_potentials_from_elements_at_0_K_eV": {"Ni": 0.0}, "in_equilibrium_with": ["elemental Ni"]}, "unpaired_electrons": {"+4": 0, "+3": 1, "+2": 2, "+1": 1, "0": 0}, "capture_of_a_carrier": {"charge_before": 1, "captures": "hole", "zero_phonon_line_eV": 2.75, "relaxation_energy_eV": 1.62, "mean_phonon_energy_meV": null, "huang_rhys_factor": null, "classical_barrier_to_nonradiative_capture_eV": null, "emission_peak_if_radiative_eV": 1.14, "emission_width_at_300_K_eV": null}}, "bader_charges": {"method": "Bader's partition of r²SCAN's density in our DFT code, on VASP's structures and spins, in units of e. They are usually much smaller than formal charges. For these runs in our DFT code, VASP's structures were stretched evenly by 0.67% in length, to its own lattice for this crystal.", "by_the_cell's_charge": {"+4": {"guest": 1.36, "nearest_neighbours": [{"element": "O", "count": 6, "mean_charge": -1.22, "in_the_perfect_crystal": -1.44}]}, "+3": {"guest": 1.21, "nearest_neighbours": [{"element": "O", "count": 6, "mean_charge": -1.31, "in_the_perfect_crystal": -1.44}]}, "+2": {"guest": 1.06, "nearest_neighbours": [{"element": "O", "count": 6, "mean_charge": -1.39, "in_the_perfect_crystal": -1.44}]}, "+1": {"guest": 0.57, "nearest_neighbours": [{"element": "O", "count": 3, "mean_charge": -1.38, "in_the_perfect_crystal": -1.44}]}, "0": {"guest": 0.07, "nearest_neighbours": [{"element": "O", "count": 2, "mean_charge": -1.35, "in_the_perfect_crystal": -1.44}]}}}, "second_code": {"method": "Our DFT code repeated the stable states in r²SCAN as single points on VASP's structures and spins, with its own PAW files and its own energies of the elements. It then searched each for a lower electronic state, with the spin free and the atoms held. The structures, the band edges, any change in a larger supercell and any hydrogen-like estimate are taken from the first calculation, so those aren't checked. For these runs in our DFT code, VASP's structures were stretched evenly by 0.67% in length, to its own lattice for this crystal.", "levels_above_valence_band": {"(+4/+3)": {"VASP_eV": 0.33, "dft_eV": 0.36, "difference_as_percent_of_the_gap": 0.5}, "(+3/+2)": {"VASP_eV": 0.63, "dft_eV": 0.66, "difference_as_percent_of_the_gap": 0.6}, "(+2/+1)": {"VASP_eV": 2.75, "dft_eV": 2.71, "difference_as_percent_of_the_gap": -0.8}, "(+1/0)": {"VASP_eV": 3.35, "dft_eV": 3.36, "difference_as_percent_of_the_gap": 0.1}}, "formation_energy_from_the_elements_in_mid_gap": {"VASP_eV": 2.37, "dft_eV": 2.27, "difference_as_percent": -4.1}, "search_by_charge": {"+4": "It found no state more than 0.05 eV lower.", "+3": "It found no state more than 0.05 eV lower.", "+2": "It found no state more than 0.05 eV lower.", "+1": "It found no state more than 0.05 eV lower.", "0": "It found no state more than 0.05 eV lower."}}, "g0w0": {"method": "Our DFT code ran G₀W₀ from r²SCAN, without spin–orbit coupling, on the host's own cell, with a k-mesh of 2×2×2, and on the defect's closed shells, with the supercell's 80 sites and one k-point. A closed shell's quasiparticle gives the level with the atoms held, and our own code corrects that for the cell's size, taking its charge as a point. VASP's energy of the relaxation that follows is added where an electron leaves, and subtracted where one arrives. A level that takes several electrons at once is the mean of its steps. These levels weren't converged in the cell's size or checked against measurements, and a d or f level can depend strongly on the functional from which G₀W₀ starts.", "host's_gap_eV": 5.9, "levels": {"(+4/+3)": {"r²SCAN's_level_as_percent_of_HSE06's_gap": 6, "G₀W₀'s_level_above_its_valence_band_eV": 0.43, "as_percent_of_its_gap": 7, "steps": [{"from_charge": 4, "to_charge": 3, "G₀W₀'s_level_with_the_atoms_held_eV": 1.72, "r²SCAN's_relaxation_energy_eV": 1.19, "change_in_a_larger_supercell_eV": -0.09}]}, "(+1/0)": {"r²SCAN's_level_as_percent_of_HSE06's_gap": 61, "G₀W₀'s_level_above_its_valence_band_eV": 3.75, "as_percent_of_its_gap": 64, "steps": [{"from_charge": 0, "to_charge": 1, "G₀W₀'s_level_with_the_atoms_held_eV": 2.58, "r²SCAN's_relaxation_energy_eV": 1.18, "change_in_a_larger_supercell_eV": -0.01}]}}}}, "HSE06": {"method": {"name": "HSE06 supercell at one k-point, with the atoms relaxed from where r²SCAN left them after a search in PBEsol, and also from where the other hybrid did, and corrected for its size, with r²SCAN's changes of energy in a larger supercell of 160 atoms", "program": "Our DFT code, after the semilocal runs in VASP 6.6.1, with our own scripts for the search, the relaxations and the size correction", "known_error": "As it's run here, against 9 measured levels of interstitials (all in Si or Ge), this method was 0.13 eV off on average, or 12% of the gap (28% at worst), where guessing mid-gap is 26% off. Any that it didn't find in the gap (2) count as at its edge. That missed our pass mark, since it lacked over a fifth of the levels. It gave no value for 1 more. The tests of the method as it's run here weren't blind: the calculation, and our rules for which values count, were refined after results on those cases had been seen, though nothing was fitted to them."}, "values": {"host_band_gap_eV": 5.46, "stable_charges": [3, 2, 1, 0], "further_charges_may_be_stable": true, "transition_levels": [{"charges": "+3/+2", "above_valence_band_eV": 0.15, "below_conduction_band_eV": 5.31}, {"charges": "+2/+1", "above_valence_band_eV": 2.75, "below_conduction_band_eV": 2.71}, {"charges": "+1/0", "above_valence_band_eV": 3.82, "below_conduction_band_eV": 1.64}], "capture_of_a_carrier": {"charge_before": 1, "captures": "hole", "zero_phonon_line_eV": 2.75, "relaxation_energy_eV": 1.7, "mean_phonon_energy_meV": null, "huang_rhys_factor": null, "classical_barrier_to_nonradiative_capture_eV": null, "emission_peak_if_radiative_eV": 1.05, "emission_width_at_300_K_eV": null}}}, "DD-RSH-CAM": {"method": {"name": "DD-RSH-CAM supercell at one k-point, with the atoms relaxed from where r²SCAN left them after a search in PBEsol, and also from where the other hybrid did, and corrected for its size, with r²SCAN's changes of energy in a larger supercell of 160 atoms", "program": "Our DFT code, after the semilocal runs in VASP 6.6.1, with our own scripts for the search, the relaxations and the size correction", "known_error": "As it's run here, against 9 measured levels of interstitials (all in Si or Ge), this method was 0.23 eV off on average, or 20% of the gap (54% at worst), and mostly too high, where guessing mid-gap is 26% off. Any that it didn't find in the gap (2) count as at its edge. That missed our pass mark, since it lacked over a fifth of the levels. It gave no value for 1 more. The tests of the method as it's run here weren't blind: the calculation, and our rules for which values count, were refined after results on those cases had been seen, though nothing was fitted to them."}, "values": {"host_band_gap_eV": 6.73, "stable_charges": [4, 2, 1, 0], "further_charges_may_be_stable": true, "transition_levels": [{"charges": "+4/+2", "above_valence_band_eV": 0.46, "below_conduction_band_eV": 6.26}, {"charges": "+2/+1", "above_valence_band_eV": 4.79, "below_conduction_band_eV": 1.93}, {"charges": "+1/0", "above_valence_band_eV": 5.92, "below_conduction_band_eV": 0.8}], "capture_of_a_carrier": {"charge_before": 1, "captures": "hole", "zero_phonon_line_eV": 4.79, "relaxation_energy_eV": 1.96, "mean_phonon_energy_meV": null, "huang_rhys_factor": null, "classical_barrier_to_nonradiative_capture_eV": null, "emission_peak_if_radiative_eV": 2.84, "emission_width_at_300_K_eV": null}}}}, "agreement": "The functionals r²SCAN, HSE06 and DD-RSH-CAM agree that this defect can turn positive (a donor level), but not on its charges: in r²SCAN it is stable at a charge of +4, +3, +2, +1 and 0; in HSE06 at +3, +2, +1 and 0; in DD-RSH-CAM at +4, +2, +1 and 0. A level counts here however deep it is, and needn't dope the crystal. Further charges may be stable in each. Of the levels that can be compared, (+1/0) differs most: r²SCAN, HSE06 and DD-RSH-CAM put it 61%, 70% and 88% of the way up their gaps, and differ by 27% of the gap. These results aren't independent: the hybrids start from r²SCAN's structures and spins, or from each other's, and try no other charge, and r²SCAN takes HSE06's band edges.", "formation_energy_from_the_elements_in_mid_gap": {"about": "The guest comes from its element at 0 K, and any atom that it replaces returns to its own, so no compound limits their chemical potentials. The Fermi level is in the middle of HSE06's gap, and each method has its own lowest charge there. The elements have r²SCAN's structures and magnetic orders in each method, but for weak moments and moves worth under 0.05 eV, and any change that r²SCAN found in a larger supercell is added in each. Unless it's noted otherwise, the r²SCAN and rev-vdW-DF2 values are VASP's, shifted by our DFT code's difference from it on single points in r²SCAN. The HSE06 value comes from the same code and supercells as its levels, with no dispersion forces. The rev-vdW-DF2 value comes from single points in VASP on r²SCAN's structures and spins, at each charge within 0.5 eV of the lowest in r²SCAN. HSE06's and rev-vdW-DF2's formation energies haven't been checked against measurements. The charge in mid-gap is +2 in r²SCAN, +1 in rev-vdW-DF2.", "r²SCAN": {"program": "VASP, shifted towards our DFT code", "charge": 2, "energy_eV": 2.27}, "HSE06": {"no_value": "It isn't settled in this method."}, "rev-vdW-DF2": {"program": "VASP, shifted towards our DFT code", "charge": 1, "energy_eV": 2.54}, "agreement": {"on_the_sign": "they agree", "spread_eV": 0.27, "spread_as_percent_of_the_mean_size": 11}}, "explaining_quantities": {"about": "These are for the first supercell, and the charges that came out stable, except those whose energy is only an estimate. Each functional relaxes from the last one's structure, and stops once it's predicted to gain under 8 meV more (16 in r²SCAN, after its first step), so distances may be a few hundredths of an Å off its own minimum, or still the last one's. One k-point can split bonds that should be equal, by as much as 6% for a soft centre in a narrow gap, and so a splitting of that size doesn't show a real distortion. A guest's move off its site may be false too. Orbitals are Kohn–Sham ones at the supercell's one k-point, which misses the band edges, and count from that functional's own valence-band top with no correction for the cell's charge, so they aren't transition levels. The nearest atoms needn't all be bonded.", "host_band_edges_on_r²SCAN's_structure_with_the_mean_potentials_aligned": {"r²SCAN": {"valence_band_top_eV": 0.0, "conduction_band_bottom_eV": 4.52}, "HSE06": {"valence_band_top_eV": -0.75, "conduction_band_bottom_eV": 4.7}}, "host_static_permittivity_in_r²SCAN_principal_values": [12.7, 12.7, 12.7], "r²SCAN": {"moments_and_shares": "within VASP's atomic spheres", "by_charge": {"+4": {"nearest_atoms_Å": {"O": [1.95, 1.95, 1.95, 1.96, 1.96, 1.96]}, "largest_move_of_a_host_atom_Å": 0.44, "the_cell's_moment_μB": 0, "highest_filled_orbital": {"eV": -0.15, "percent_on_the_guest": 0}, "lowest_empty_orbital": {"eV": 1.15, "percent_on_the_guest": 52}}, "+3": {"nearest_atoms_Å": {"O": [1.95, 1.95, 1.96, 1.96, 2.26, 2.26]}, "largest_move_of_a_host_atom_Å": 0.42, "the_cell's_moment_μB": 1, "moment_on_the_guest_μB": 0.83, "highest_filled_orbital": {"eV": 0.03, "percent_on_the_guest": 27}, "lowest_empty_orbital": {"eV": 1.18, "percent_on_the_guest": 48}}, "+2": {"nearest_atoms_Å": {"O": [2.16, 2.16, 2.16, 2.16, 2.16, 2.16]}, "largest_move_of_a_host_atom_Å": 0.22, "the_cell's_moment_μB": 2, "moment_on_the_guest_μB": 1.52, "highest_filled_orbital": {"eV": 0.17, "percent_on_the_guest": 28}, "lowest_empty_orbital": {"eV": 2.8, "percent_on_the_guest": 78}}, "+1": {"no_atom_moved_in_this_functional": true, "nearest_atoms_Å": {"O": [1.88, 1.93, 1.97], "Dy": [2.57]}, "largest_move_of_a_host_atom_Å": 0.26, "the_cell's_moment_μB": 1, "moment_on_the_guest_μB": 0.87, "highest_filled_orbital": {"eV": 1.67, "percent_on_the_guest": 80}, "lowest_empty_orbital": {"eV": 3.16, "percent_on_the_guest": 76}}, "0": {"nearest_atoms_Å": {"O": [1.81, 1.81, 2.68], "Dy": [2.42]}, "largest_move_of_a_host_atom_Å": 0.2, "the_cell's_moment_μB": 0, "highest_filled_orbital": {"eV": 2.29, "percent_on_the_guest": 81}, "lowest_empty_orbital": {"eV": 4.89, "percent_on_the_guest": 12}}}}, "HSE06": {"moments_and_shares": "Hirshfeld's and Voronoi's, in our DFT code", "by_charge": {"+3": {"nearest_atoms_Å": {"O": [1.94, 1.94, 1.94, 1.94, 2.25, 2.25]}, "largest_move_of_a_host_atom_Å": 0.44, "the_cell's_moment_μB": 1, "moment_on_the_guest_μB": 0.93, "highest_filled_orbital": {"eV": -0.13, "percent_on_the_guest": 5}, "lowest_empty_orbital": {"eV": 2.31, "percent_on_the_guest": 42}}, "+2": {"nearest_atoms_Å": {"O": [2.15, 2.15, 2.15, 2.15, 2.15, 2.15]}, "largest_move_of_a_host_atom_Å": 0.22, "the_cell's_moment_μB": 2, "moment_on_the_guest_μB": 1.61, "highest_filled_orbital": {"eV": -0.06, "percent_on_the_guest": 8}, "lowest_empty_orbital": {"eV": 4.62, "percent_on_the_guest": 76}}, "+1": {"nearest_atoms_Å": {"O": [1.89, 1.93, 1.98], "Dy": [2.58]}, "largest_move_of_a_host_atom_Å": 0.27, "the_cell's_moment_μB": 1, "moment_on_the_guest_μB": 0.9, "highest_filled_orbital": {"eV": 1.29, "percent_on_the_guest": 70}, "lowest_empty_orbital": {"eV": 5.41, "percent_on_the_guest": 57}}, "0": {"nearest_atoms_Å": {"O": [1.81, 1.81, 2.72], "Dy": [2.41]}, "largest_move_of_a_host_atom_Å": 0.2, "the_cell's_moment_μB": 0, "highest_filled_orbital": {"eV": 2.06, "percent_on_the_guest": 68}, "lowest_empty_orbital": {"eV": 5.83, "percent_on_the_guest": 17}}}}, "DD-RSH-CAM": {"moments_and_shares": "Hirshfeld's and Voronoi's, in our DFT code", "by_charge": {"+4": {"nearest_atoms_Å": {"O": [2.0, 2.07, 2.08, 2.1, 2.13, 2.14]}, "largest_move_of_a_host_atom_Å": 0.52, "the_cell's_moment_μB": 0, "moment_on_the_guest_μB": 1.76, "highest_filled_orbital": {"eV": -0.15, "percent_on_the_guest": 0}, "lowest_empty_orbital": {"eV": 3.24, "percent_on_the_guest": 2}}, "+2": {"nearest_atoms_Å": {"O": [2.14, 2.14, 2.15, 2.15, 2.15, 2.15]}, "largest_move_of_a_host_atom_Å": 0.23, "the_cell's_moment_μB": 2, "moment_on_the_guest_μB": 1.78, "highest_filled_orbital": {"eV": -0.11, "percent_on_the_guest": 0}, "lowest_empty_orbital": {"eV": 6.97, "percent_on_the_guest": 2}}, "+1": {"nearest_atoms_Å": {"O": [1.91, 1.95, 2.0], "Dy": [2.6]}, "largest_move_of_a_host_atom_Å": 0.26, "the_cell's_moment_μB": 1, "moment_on_the_guest_μB": 0.97, "highest_filled_orbital": {"eV": 1.12, "percent_on_the_guest": 77}, "lowest_empty_orbital": {"eV": 7.08, "percent_on_the_guest": 3}}, "0": {"nearest_atoms_Å": {"O": [1.81, 1.81, 2.8], "Dy": [2.41]}, "largest_move_of_a_host_atom_Å": 0.27, "the_cell's_moment_μB": 0, "moment_on_the_guest_μB": 0.46, "highest_filled_orbital": {"eV": 3.91, "percent_on_the_guest": 52}, "lowest_empty_orbital": {"eV": 6.84, "percent_on_the_guest": 20}}}}}, "structure": {"host": {"relaxed_in": "r²SCAN", "relaxed_by": "VASP 6.6.1", "cell": {"a": 10.599}, "sites": [["Dy", "8a", 0, 0, 0], ["Dy", "24d", 0.2823, 0, 0.25], ["O", "48e", 0.0986, 0.1412, 0.6295]], "starting_structure": "a calculated one from the Materials Project"}, "defect_in_r²SCAN": {"supercell_vectors_Å": [[0.0, 0.0, -10.599], [0.0, 10.599, 0.0], [10.599, 0.0, 0.0]], "the_16_nearest_atoms_from_the_guest_by_charge_Å": {"+4": [["O", 1.17, -1.31, -0.85], ["O", -1.31, -0.86, -1.17], ["O", -1.17, 1.31, 0.86], ["O", 1.31, 0.86, 1.17], ["O", 0.86, 1.17, -1.31], ["O", -0.86, -1.17, 1.31], ["Dy", -0.28, -2.86, -0.03], ["Dy", 0.28, 2.86, 0.03], ["Dy", -2.86, -0.03, 0.28], ["Dy", -0.03, 0.28, 2.86], ["Dy", 2.86, 0.03, -0.28], ["Dy", 0.03, -0.28, -2.86], ["O", -3.75, 1.13, -1.31], ["O", 3.75, -1.13, 1.31], ["O", 1.31, -3.75, 1.13], ["O", -1.31, 3.75, -1.14]], "+3": [["O", -1.14, 1.32, 0.87], ["O", 1.14, -1.32, -0.87], ["O", 0.87, 1.16, -1.31], ["O", -0.87, -1.16, 1.31], ["O", 1.51, 1.07, 1.29], ["O", -1.51, -1.07, -1.29], ["Dy", 0.03, 0.33, 2.82], ["Dy", -0.03, -0.33, -2.82], ["Dy", 2.82, 0.05, -0.26], ["Dy", -2.82, -0.05, 0.26], ["Dy", -0.31, -2.84, -0.04], ["Dy", 0.31, 2.84, 0.04], ["O", -1.3, 3.73, -1.13], ["O", 1.3, -3.73, 1.13], ["O", -1.15, 1.3, -3.74], ["O", 1.15, -1.3, 3.74]], "+2": [["O", -1.45, -1.01, -1.24], ["O", 1.45, 1.01, 1.24], ["O", -1.24, 1.45, 1.01], ["O", -1.01, -1.24, 1.45], ["O", 1.01, 1.24, -1.45], ["O", 1.24, -1.45, -1.02], ["Dy", -0.31, -2.8, -0.02], ["Dy", 0.31, 2.8, 0.02], ["Dy", -2.8, -0.02, 0.31], ["Dy", -0.02, 0.31, 2.8], ["Dy", 2.8, 0.02, -0.31], ["Dy", 0.02, -0.31, -2.8], ["O", 1.3, -3.73, 1.15], ["O", -3.73, 1.15, -1.3], ["O", 3.73, -1.15, 1.3], ["O", -1.3, 3.73, -1.15]], "+1": [["O", 1.07, 1.35, -0.74], ["O", 1.01, -0.81, 1.43], ["O", -1.31, -1.19, -0.85], ["Dy", -0.37, 0.3, -2.53], ["Dy", -0.37, -2.55, 0.75], ["O", -1.8, 1.6, -1.22], ["Dy", -2.71, 0.26, 0.41], ["Dy", 2.77, 0.25, 0.36], ["O", -1.41, 1.76, 1.67], ["O", -1.87, -1.15, 1.99], ["Dy", -0.36, 2.96, 0.05], ["Dy", -0.39, 0.24, 3.04], ["O", 1.15, -1.1, -3.38], ["O", 0.69, -3.58, -0.9], ["O", 3.5, -1.13, -1.25], ["O", 0.75, 1.78, -3.68]], "0": [["O", 0.56, 1.18, 1.25], ["O", 0.56, -1.15, -1.28], ["Dy", 2.42, 0.02, -0.02], ["O", -1.83, -1.49, 1.27], ["O", -1.85, 1.54, -1.31], ["Dy", -0.82, 0.04, 2.7], ["Dy", -0.81, 0.01, -2.72], ["Dy", -0.81, -2.7, -0.36], ["Dy", -0.81, 2.73, 0.32], ["Dy", -3.07, 0.02, -0.02], ["O", -2.3, 1.41, 1.6], ["O", -2.3, -1.37, -1.64], ["O", 3.09, -1.36, 1.61], ["O", 3.08, 1.4, -1.65], ["O", 0.71, -1.34, 3.68], ["O", 0.27, -3.8, 1.26]]}}}, "notes": {"on all the methods": ["Charges from +4 to 0 were calculated, in a supercell of 80 atoms whose images lie 10.6 Å apart. There, at one mean-value k-point, away from Γ, VASP relaxed 98 defect structures with PBEsol, and then, with r²SCAN, the best at each charge that the defect held. A relaxation stops, often at its first step in the second functional, once it is predicted to gain under 4 meV more in the first or 8 meV in the second (16 after its first step), and that gain is counted. One that runs out of steps may have up to 50 meV left. The size correction (after Kumagai and Oba) uses a static permittivity of 12.7. Of the structures in PBEsol, 60 began from random places, at charges of +4, +3, +2, +1 and 0. Where PBEsol left other forms near the best there, the lowest few were relaxed in r²SCAN too. Last, six in PBEsol began from the best structure of a nearby charge. That stage, with its finds carried to nearby charges, lowered the first supercell's own state by 0.12 eV at +1.", "Only its likeliest places and some random ones were calculated, so a lower one may have been missed.", "A guest that takes a host atom's site, and leaves that atom between the others, can count as this defect too, but the search often misses such forms. The values aren't compared with those of the two as separate defects, which may cost less.", "Only the nearest neighbours are listed, so longer bonds may be left out.", "Every value leaves out spin–orbit coupling, which in r²SCAN narrows the host's gap by 0.02 eV (0%).", "The host was relaxed with its symmetry kept. On a coarser k-mesh that both codes took, VASP's gap with the supercell's PAW files differs from our DFT code's in HSE06 by +0.041 eV (+0.7%), and in DD-RSH-CAM by +0.044 eV (+0.7%). The conduction-band bottom is set by our DFT code's gap, so depths below it from VASP's cells would change by as much against VASP's own.", "DD-RSH-CAM's share of exact exchange comes from the electronic permittivity in r²SCAN, and wasn't made self-consistent. Fitted to the screening in the random-phase approximation on r²SCAN's bands, its inverse range is 1.41 Å⁻¹.", "The search can still miss a lower structure. In 91 settled defects of a random sample, twelve further random starting structures at each charge that they held lowered the least energy at some Fermi level by over 0.1 eV in 11, in r²SCAN's first supercell. The median of those falls was 0.4 eV (17% of the gap), and the largest 1.9 eV. Counting unstable charges too, 27 of 424 states fell by over 0.1 eV. This record's values include no such further random structures.", "Our DFT code ran the hybrids, and any G₀W₀, on VASP's lattice, where its own r²SCAN has this crystal under a pressure of 3.3 GPa. ", "At a charge of +1, the stage with random starts replaced the search's earlier state, for a gain of under 0.5 eV. That earlier state didn't go on to any larger supercell or hybrid, where it could be the lower. ", "To scale any error here, 0.1 eV is 1.8% of this crystal's gap in HSE06. The tests and other runs of ours that the methods' notes cite mostly used earlier builds of the programs."], "on r²SCAN": ["Aligned by the mean electrostatic potential, HSE06's valence-band top lies 0.75 eV below r²SCAN's, and its conduction-band bottom 0.18 eV above r²SCAN's, whose gap is 4.52 eV with the supercell's settings. The 4f electrons of Dy are held in the core, so any band edge, level or trapping that they would bring is left out. Unless it is said below, a deep level stays put while those edges move, so its depth changes by that edge's shift.", "With r²SCAN, VASP also relaxed the states that are stable or nearly so in a larger supercell, of 160 atoms whose images lie 15.0 Å apart, and corrected them likewise. That changed their energies by +0.20 eV at +4, +0.11 eV at +3, +0.04 eV at +2, 0.00 eV at +1 and −0.01 eV at 0. The results include those changes, while the structures and the relaxation that follows a capture are the first cell's. Any other charge takes the change of the nearest one that was repeated. Counting from the valence-band top, the first cell alone gave (+4/+3) at 0.43 eV; (+3/+2) at 0.70 eV; (+2/+1) at 2.79 eV; (+1/0) at 3.36 eV.", "At a charge of +2, with two unpaired electrons and 74% of the atoms' spin on one Ni, it has 6 O at 2.16 Å. At a charge of +1, with one unpaired electron and 83% of the atoms' spin on one Ni, it has 3 O at 1.88 to 1.97 Å. At a charge of +3, with one unpaired electron and 67% of the atoms' spin on one Ni, it has 6 O at 1.95 to 2.26 Å. At a charge of +4, it has 6 O at 1.95 Å. At a charge of 0, it has 2 O at 1.81 Å.", "At a charge of +1 the defect can capture a hole from the valence-band top, which frees 2.75 eV. The atoms then rearrange, by 26.6 amu^½ Å in mass-weighted distance, and give 1.62 eV to phonons, so the emission peaks at 1.14 eV. Of that relaxation, 0.39 eV is the correction for the cell's size, mostly for the ions' polarisation beyond it. The motion and its forces are only those within the cell. An atom moves by 1.5 Å or more, even to the nearest copy of the final structure. Any error in HSE06's gap passes into these energies. So this capture's relaxation probably includes a step from one well to another, which one pair of parabolas doesn't describe, and no phonon energy, Huang–Rhys factor, barrier or width is given. This isn't the light of a transition within Ni's own d or f shells, which wasn't calculated. The hole is taken from its band's edge, though by this method it first traps itself in this crystal, by 0.48 eV, which would lower the zero-phonon line by as much. In our tests of an earlier version of this method in GaN, emission peaks were 0.15 to 0.9 eV too low, or 4 to 26% of its gap.", "Where Ni has a partly filled d or f shell, its levels are less sure, since r²SCAN misplaces such a shell. No run was made at a negative charge, since the search stops where PBEsol shows no level of the defect's own for more electrons, so such a state isn't ruled out.", "With the Fermi level less than 1.59 eV above the valence-band top its energy is below zero, so it would form until it had pushed the Fermi level back.", "The size correction reaches 2.4 eV in the first supercell, so the energy at a charge of +4 is less sure. The level (+4/+3) lies inside r²SCAN's own valence band, and would leave the gap if it moved with that edge to HSE06's. The level (+3/+2) lies inside r²SCAN's own valence band, and would leave the gap if it moved with that edge to HSE06's. By this method, the last hole at a charge of +4 is bound hardly more deeply, if at all, than one that traps itself in the perfect crystal, which gains 0.48 eV with its self-interaction avoided. So it may belong or pass to the host, and that charge may not be stable. HSE06 often makes so wide a gap too narrow, by a few tenths of an eV or, in the widest, by over 2 eV, so levels may lie further from one edge or both than is given, and one just inside the true gap may be missed. The edges' error also passes into the formation energies of charged states, and of those with a shallow or localised carrier.", "The chemical potentials rest on energies at 0 K in r²SCAN, by our DFT code, of the elements, the host and any competing phases, each relaxed within its symmetry and searched for lower magnetic states in small cells. Those phases were picked from lists of known and predicted crystals by earlier calculations and learned potentials' estimates, so one may have been missed. Unmeasured cells that seem to be only the host with a little of the guest weren't counted.", "In our DFT code's runs too the 4f electrons of Dy were held in the core, which can put a potential that is counted from the metal some tenths of an eV off."], "on HSE06": ["Our DFT code then relaxed the perfect cell and seven of the defect's structures in HSE06, on the same lattice. The perfect cell's atoms hardly moved. The valence-band top and the gap of 5.46 eV are HSE06's by our DFT code for the crystal's own cell, whose atoms were relaxed likewise, but on a k-mesh and with its symmetry kept. That widened the gap by 0.01 eV. The 4f electrons of Dy are held in the core, so any band edge, level or trapping that they would bring is left out.", "At each structure's end our DFT code searched for a lower electronic state, with the net spin free. The atoms were held in that search, so it can miss a state that is lower only once they have moved. For the states that count it found none more than 0.03 eV lower.", "At a charge of +4 the defect was also relaxed from the structure and spin that it has in DD-RSH-CAM, which gave no clearly lower state that it holds tightly. At a charge of 0 the defect was also relaxed from the structure and spin that it has in DD-RSH-CAM, which gave no clearly lower state that it holds tightly.", "With r²SCAN, VASP also relaxed the states that are stable or nearly so in a larger supercell, of 160 atoms whose images lie 15.0 Å apart, and corrected them likewise. That changed their energies by +0.20 eV at +4, +0.11 eV at +3, +0.04 eV at +2, 0.00 eV at +1 and −0.01 eV at 0. HSE06 wasn't run in that cell, and its energies at those charges are given the same changes. Any other charge takes the change of the nearest one that was repeated.", "As the Fermi level rises through the gap, the defect's charge goes from +3 to +2, then +1, then 0. (+3/+2) lies 0.15 eV above the valence-band top and 5.31 eV below the conduction-band bottom. (+2/+1) lies 2.75 eV above the valence-band top and 2.71 eV below the conduction-band bottom. (+1/0) lies 3.82 eV above the valence-band top and 1.64 eV below the conduction-band bottom. No negative state was found to be stable in the gap.", "Counting from the valence-band top, the study from r²SCAN's energies, in HSE06's gap of 5.45 eV on r²SCAN's structure, has (+4/+3) at 0.33 eV; (+3/+2) at 0.63 eV; (+2/+1) at 2.75 eV; (+1/0) at 3.35 eV.", "At a charge of +2, with two unpaired electrons and 80% of the atoms' spin on one Ni, it has 6 O at 2.15 Å. At a charge of +3, with one unpaired electron and 71% of the atoms' spin on one Ni, it has 6 O at 1.94 to 2.25 Å. At a charge of +1, with one unpaired electron and 87% of the atoms' spin on one Ni, it has 3 O at 1.89 to 1.98 Å. At a charge of 0, it has 2 O at 1.81 Å.", "The defect's own relaxation in HSE06 gained 0.04 eV at +4, 0.02 eV at +3, 0.01 eV at +2, 0.02 eV at +1 and 0.01 eV at 0.", "At a charge of +1 the defect can capture a hole from the valence-band top, which frees 2.75 eV. The atoms then rearrange, by 26.6 amu^½ Å in mass-weighted distance, and give 1.70 eV to phonons, so the emission peaks at 1.05 eV. Of that relaxation, 0.38 eV is the correction for the cell's size, mostly for the ions' polarisation beyond it. The motion and its forces are only those within the cell. An atom moves by 1.5 Å or more, even to the nearest copy of the final structure. Any error in HSE06's gap passes into these energies. So this capture's relaxation probably includes a step from one well to another, which one pair of parabolas doesn't describe, and no phonon energy, Huang–Rhys factor, barrier or width is given. This isn't the light of a transition within Ni's own d or f shells, which wasn't calculated. This hybrid's light, as it's calculated here, wasn't checked against measurement.", "Where Ni has a partly filled d or f shell, its levels are less sure, since its starting structures and spins come from semilocal functionals, and a hybrid too can misplace such a shell. No run was made at a negative charge, since the search stops where PBEsol shows no level of the defect's own for more electrons, so such a state isn't ruled out. That near the valence-band top, and at so high a charge, (+3/+2) may not lie in the gap at all, given the error of the correction for the cell's size.", "HSE06 often makes so wide a gap too narrow, by a few tenths of an eV or, in the widest, by over 2 eV, so levels may lie further from one edge or both than is given, and one just inside the true gap may be missed."], "on DD-RSH-CAM": ["Our DFT code then relaxed the perfect cell and seven of the defect's structures in DD-RSH-CAM, on the same lattice. The perfect cell's atoms hardly moved. The valence-band top and the gap of 6.73 eV are DD-RSH-CAM's by our DFT code for the crystal's own cell, whose atoms were relaxed likewise, but on a k-mesh and with its symmetry kept. That narrowed the gap by 0.01 eV. The 4f electrons of Dy are held in the core, so any band edge, level or trapping that they would bring is left out. DD-RSH-CAM's share of exact exchange falls from 100% at short range to 25% at long range, which is the inverse of the crystal's electronic permittivity, and is half way between at 0.3 Å.", "At each structure's end our DFT code searched for a lower electronic state, with the net spin free. The atoms were held in that search, so it can miss a state that is lower only once they have moved. At a charge of +4 the state that counts is that search's, with opposed moments and no net spin, and lies 1.24 eV below the state with no net spin from which the search began, which is part of its gain on relaxing. At a charge of 0 the state that counts is that search's, with opposed moments and no net spin, and lies 0.08 eV below the state with no net spin from which the search began, which is part of its gain on relaxing.", "At a charge of +4 the defect was also relaxed from the structure and spin that it has in HSE06, which gave no clearly lower state that it holds tightly. At a charge of 0 the defect was also relaxed from the structure and spin that it has in HSE06, which gave no clearly lower state that it holds tightly.", "With r²SCAN, VASP also relaxed the states that are stable or nearly so in a larger supercell, of 160 atoms whose images lie 15.0 Å apart, and corrected them likewise. That changed their energies by +0.20 eV at +4, +0.11 eV at +3, +0.04 eV at +2, 0.00 eV at +1 and −0.01 eV at 0. DD-RSH-CAM wasn't run in that cell, and its energies at those charges are given the same changes. Any other charge takes the change of the nearest one that was repeated.", "As the Fermi level rises through the gap, the defect's charge goes from +4 to +2, then +1, then 0. (+4/+2) lies 0.46 eV above the valence-band top and 6.26 eV below the conduction-band bottom. It takes more than one electron at once (negative U), and there the charge +3 lies 0.17 eV higher. (+2/+1) lies 4.79 eV above the valence-band top and 1.93 eV below the conduction-band bottom. (+1/0) lies 5.92 eV above the valence-band top and 0.80 eV below the conduction-band bottom. No negative state was found to be stable in the gap.", "Counting from the valence-band top, the study from r²SCAN's energies, in HSE06's gap of 5.5 eV, has (+4/+3) at 0.33 eV; (+3/+2) at 0.63 eV; (+2/+1) at 2.75 eV; (+1/0) at 3.35 eV. That puts (+4/+3) 5.12 eV, (+3/+2) 4.82 eV, (+2/+1) 2.70 eV and (+1/0) 2.10 eV below HSE06's conduction-band bottom.", "At a charge of +2, with two unpaired electrons and 87% of the atoms' spin on one Ni, it has 6 O at 2.15 Å. At a charge of +1, with one unpaired electron and 92% of the atoms' spin on one Ni, it has 3 O at 1.91 to 2.00 Å. At a charge of +4, it has 6 O at 2.00 to 2.14 Å. At a charge of 0, it has 2 O at 1.81 Å.", "The defect's own relaxation in DD-RSH-CAM gained 1.45 eV at +4, 0.03 eV at +3, 0.02 eV at +2, 0.04 eV at +1 and 0.18 eV at 0.", "At a charge of +1 the defect can capture a hole from the valence-band top, which frees 4.79 eV. The atoms then rearrange, by 26.7 amu^½ Å in mass-weighted distance, and give 1.96 eV to phonons, so the emission peaks at 2.84 eV. Of that relaxation, 0.37 eV is the correction for the cell's size, mostly for the ions' polarisation beyond it. The motion and its forces are only those within the cell. An atom moves by 1.5 Å or more, even to the nearest copy of the final structure. Any error in DD-RSH-CAM's gap passes into these energies. So this capture's relaxation probably includes a step from one well to another, which one pair of parabolas doesn't describe, and no phonon energy, Huang–Rhys factor, barrier or width is given. This isn't the light of a transition within Ni's own d or f shells, which wasn't calculated. This hybrid's light, as it's calculated here, wasn't checked against measurement.", "Where Ni has a partly filled d or f shell, its levels are less sure, since its starting structures and spins come from semilocal functionals, and a hybrid too can misplace such a shell. No run was made at a negative charge, since the search stops where PBEsol shows no level of the defect's own for more electrons, so such a state isn't ruled out.", "In the study in r²SCAN, the last hole at a charge of +4 is bound hardly more deeply, if at all, than one that traps itself in the perfect crystal, which gains 0.48 eV with its self-interaction avoided. So it may belong or pass to the host, and that charge may not be stable. In our tests on oxides of Zn, Cd or main-group metals, DD-RSH-CAM's gap was usually wider than the measured one, in nine of them by 0.7 eV on average. So this gap may be too wide, and levels may lie nearer one edge or both than is given.", "The search can miss holes that are trapped on separate anions, and the hybrid was given a further start for them only where its notes say so, on one choice of atoms. So a state with several holes may lie lower than any here, by some tenths of an eV or more, which would move or add levels on the valence band's side."]}, "run_times": ["HSE06 single point, with a search for lower states, in our DFT code, 2 runs (80 to 81 atoms): 390 to 1,022 s each on 8 vCPUs (AMD EPYC).", "HSE06 relaxation, with a search for lower states, in our DFT code, 9 runs (80 to 81 atoms): 262 to 8,501 s each on 8 vCPUs (AMD EPYC, Intel Xeon).", "HSE06 band edges of the host in our DFT code (40 atoms): 62 s on 16 vCPUs (AMD EPYC).", "HSE06 relaxation of the host's own cell in our DFT code (40 atoms): 125 s on 8 vCPUs (AMD EPYC).", "HSE06 band edges of the host in our DFT code (40 atoms): 200 s on 8 vCPUs (Intel Xeon).", "DD-RSH-CAM single point, with a search for lower states, in our DFT code, 2 runs (80 to 81 atoms): 574 to 2,516 s each on 8 vCPUs (AMD EPYC).", "DD-RSH-CAM relaxation, with a search for lower states, in our DFT code, 9 runs (80 to 81 atoms): 232 to 13,486 s each on 8 vCPUs (AMD EPYC, Intel Xeon).", "DD-RSH-CAM band edges of the host in our DFT code (40 atoms): 78 s on 16 vCPUs (AMD EPYC).", "DD-RSH-CAM relaxation of the host's own cell in our DFT code (40 atoms): 244 s on 8 vCPUs (AMD EPYC).", "DD-RSH-CAM band edges of the host in our DFT code (40 atoms): 572 s on 8 vCPUs (Intel Xeon).", "HSE06 single point of a reference in our DFT code (1 atoms): 104 s on 8 vCPUs (AMD EPYC).", "r²SCAN single point, with a search for lower states, in our DFT code, 6 runs (80 to 81 atoms): 59 to 132 s each on 8 vCPUs (AMD EPYC).", "r²SCAN single point of a reference in our DFT code (1 atoms): 5 s on 8 vCPUs (AMD EPYC).", "G₀W₀ of the host in our DFT code (40 atoms): 27 s on 16 vCPUs (Intel Xeon).", "G₀W₀ of a doped supercell in our DFT code, 2 runs (81 atoms): 88 to 239 s each on 16 vCPUs (AMD EPYC, Intel Xeon)."]}